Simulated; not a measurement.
{"material": "ZnO with Ti on 2.08% of the cation sites and compensating vacancies on 2.08% of the cation sites, stress-free", "wanted": "its permittivity, stiffness and piezoelectric constants", "series": ["ZnO with 1 X on cation sites and 1 cation vacancy, in a cell of 48 formula units, stress-free: the element X changes", "ZnO with n Ti on cation sites and n cation vacancies, in a cell of 48 formula units, stress-free: the number n changes"], "method": "Plane-wave PAW DFT in our DFT code, at 0 K, in a neutral periodic cell of 48 formula units, Zn46TiO48, with a smooth cutoff centred at 570 eV (510 in HSE06). Structures were searched with the learned potential PET-MAD, and relaxed on the forces of r²SCAN+rVV10. The cations are in one fixed quasi-random arrangement. Vacancies and guest anions are on the lowest sites that a search of the stress-free phase found. The cell's a and c are relaxed, and it keeps its hexagonal shape. Values in r²SCAN, PBEsol, LDA and HSE06 are each relaxed again in that functional, on its own lattice. Gaps are between the last filled and the first empty level on four k-points that include Γ, after a search for lower electronic states. Optical permittivities and Born charges are by perturbation theory, on k-points that our DFT code refines. The ions' harmonic response, the stiffness and the Berry phases are by finite differences on a shifted 2×2×2 k-mesh, and in HSE06 on those four points.", "definitions": "Permittivities are relative and at fixed strain, stiffnesses are at fixed field, and piezoelectric constants are the proper ones. All are those of one domain, with no part from moving walls, hopping defects or a change of phase. Axis 3 is c, from a cation to the anion that it bonds along c, and the tensors are averaged about it. d33f = e33/C33 and e31f = e31 − e33·C13/C33 are a clamped film's, kt² = e33²/(e33² + ε₀·ε33·C33), and the sound speed is the longitudinal one at open circuit. The effective polar frequency is that at which one vibration with all the Born charges' strength would give the ions' part of the permittivity. The shifts are means along axis 3, for a field or a strain along it, and linearity is tested only there. Coordinations are Hoppe's effective ones.", "known_errors": ["Mean errors of r²SCAN+rVV10 against measurements at room temperature, with marks that were set beforehand: undoped wurtzites' stiffness, 5% on 15 values (mark 10%); undoped wurtzites' piezoelectric constants, 17% on 6 values (mark 20%); undoped wurtzites' static permittivity, 8% on 5 values (mark 15%); d33 in wurtzite alloys other than AlScN, 57% on 4 values (mark 30%), which misses; their gain in d33, 37% on 6 changes with doping (mark 50%); wurtzites' optical permittivity, 12% on 11 values (mark 10%) and 37% on 5 changes with doping (mark 50%), which misses.", "For ZnO and its alloys alone, the sizes were off by these amounts: static permittivity +12 to +18% (2 values); constants e +9 to +43% (3 values); constants d +71 to +122% (2 values); stiffness −19 to +14% (5 values); optical permittivity +13 to +20% (7 values).", "Most alloys' measured values are films' or resonators', and laboratories differ by up to about half, so that error may not all be the method's. Strained films, GaN's piezoelectric constants and hosts other than AlN, GaN and ZnO weren't checked against measurements.", "Against denser k-meshes, in three alloys, the semilocal permittivities, stiffnesses and e33 moved by 0.2% at most, and the shears' e by under 2%.", "In 8 polar cells VASP, along our DFT code's patterns of shifts, differed on average by 12.6% in the ions' part of ε33, 1.2% in e33 and 0.3% in C33.", "In 12 nitride alloys, the standard deviation between two or three quasi-random arrangements was 0 to 8% in e33, 1 to 12% in d33f and 0 to 5% in ε33."], "phases": {"wurtzite": {"static_permittivity_33": {"r²SCAN+rVV10": 9.95, "r²SCAN": 10.08, "PBEsol": 11.19, "LDA": 10.46, "HSE06": 9.55}, "static_permittivity_11": {"r²SCAN+rVV10": 8.92, "r²SCAN": 9.0, "PBEsol": 10.1, "LDA": 9.5, "HSE06": 8.38}, "optical_permittivity_33": {"r²SCAN+rVV10": 4.4, "r²SCAN": 4.34, "PBEsol": 5.19, "LDA": 5.02, "HSE06": 3.75}, "optical_permittivity_11": {"r²SCAN+rVV10": 4.33, "r²SCAN": 4.27, "PBEsol": 5.1, "LDA": 4.93, "HSE06": 3.7}, "e33_C_per_m2": {"r²SCAN+rVV10": 1.3, "r²SCAN": 1.23, "PBEsol": 1.2, "LDA": 1.27, "HSE06": 1.14}, "e31_C_per_m2": {"r²SCAN+rVV10": -0.67, "r²SCAN": -0.64, "PBEsol": -0.64, "LDA": -0.69, "HSE06": -0.56}, "e15_C_per_m2": {"r²SCAN+rVV10": -0.51, "r²SCAN": -0.48, "PBEsol": -0.48, "LDA": -0.51, "HSE06": -0.41}, "d33_pm_per_V": {"r²SCAN+rVV10": 13.5, "r²SCAN": 12.3, "PBEsol": 12.3, "LDA": 12.3, "HSE06": 10.4}, "d31_pm_per_V": {"r²SCAN+rVV10": -6.8, "r²SCAN": -6.1, "PBEsol": -6.2, "LDA": -6.3, "HSE06": -5.1}, "d15_pm_per_V": {"r²SCAN+rVV10": -14.8, "r²SCAN": -13.2, "PBEsol": -13.9, "LDA": -14.3, "HSE06": -10.1}, "d33f_pm_per_V": {"r²SCAN+rVV10": 6.35, "r²SCAN": 6.03, "PBEsol": 6.01, "LDA": 5.78, "HSE06": 5.59}, "e31f_C_per_m2": {"r²SCAN+rVV10": -1.36, "r²SCAN": -1.26, "PBEsol": -1.25, "LDA": -1.34, "HSE06": -1.1}, "thickness_coupling_kt2_percent": {"r²SCAN+rVV10": 8.6, "r²SCAN": 7.7, "PBEsol": 6.8, "LDA": 7.3, "HSE06": 7.0}, "C33_GPa": {"r²SCAN+rVV10": 205, "r²SCAN": 204, "PBEsol": 200, "LDA": 219, "HSE06": 203}, "C11_GPa": {"r²SCAN+rVV10": 195, "r²SCAN": 194, "PBEsol": 187, "LDA": 203, "HSE06": 198}, "C12_GPa": {"r²SCAN+rVV10": 122, "r²SCAN": 117, "PBEsol": 113, "LDA": 126, "HSE06": 111}, "C13_GPa": {"r²SCAN+rVV10": 108, "r²SCAN": 104, "PBEsol": 100, "LDA": 113, "HSE06": 97}, "C44_GPa": {"r²SCAN+rVV10": 35, "r²SCAN": 36, "PBEsol": 34, "LDA": 36, "HSE06": 41}, "sound_speed_along_c_km_per_s": {"r²SCAN+rVV10": 6.3, "r²SCAN": 6.3, "PBEsol": 6.19, "LDA": 6.38, "HSE06": 6.29}, "gap_eV": {"r²SCAN+rVV10": 1.2, "r²SCAN": 1.23, "PBEsol": 0.71, "LDA": 0.8, "HSE06": 2.45}, "lattice_constants_A": {"r²SCAN+rVV10": [3.229, 5.195], "r²SCAN": [3.24, 5.212], "PBEsol": [3.233, 5.213], "LDA": [3.191, 5.153], "HSE06": [3.255, 5.222]}, "what_explains_them_in_r²SCAN+rVV10": {"c_over_a": 1.609, "mean_u": 0.3802, "least_and_most_buckling_of_a_column_A": [0.48, 0.68], "volume_per_cation_site_A3": 23.45, "density_g_per_cm3": 5.639, "by_element": {"Zn": {"coordination": 4.0, "bond_A": 1.964, "bader_charge_e": 1.29, "born_charge_11_33_e": [2.08, 2.13], "shift_against_O_pm_per_MV_per_cm": 0.35, "shift_against_O_pm_per_percent_of_strain": 1.38}, "Ti": {"coordination": 3.9, "bond_A": 1.831, "bader_charge_e": 2.22, "born_charge_11_33_e": [3.6, 3.88], "shift_against_O_pm_per_MV_per_cm": 0.29, "shift_against_O_pm_per_percent_of_strain": 0.96}, "O": {"coordination": 3.9, "bond_A": 1.96, "bader_charge_e": -1.28, "born_charge_11_33_e": [-2.07, -2.12]}}, "vacancies'_and_guest_anions'_sites": [{"what": "cation vacancy", "bonded_sites": ["O", "O", "O", "O"], "nearest_dopant_A": 3.2}], "effective_polar_frequency_11_33_per_cm": [395, 368], "ions'_part_of_the_permittivity_33": {"linear": 5.55, "between fields of ±1 MV/cm": 5.55}, "with_the_ions_clamped": {"e33_C_per_m2": -0.68, "C33_GPa": 307}, "ions'_part_of_e33_C_per_m2": {"linear": 1.99, "between strains of ±0.5%": 1.99}}, "second_code": {"method": "VASP 6.6.1, in r²SCAN+rVV10 at 600 eV on a shifted 2×2×2 k-mesh, from its own forces, stresses and Berry phases at our DFT code's structure, with the ions free only along our DFT code's patterns of shifts", "ions'_part_of_the_permittivity_33": {"our DFT code": 5.55, "VASP": 5.56}, "e33_C_per_m2": {"our DFT code": 1.3, "VASP": 1.37}, "C33_GPa": {"our DFT code": 205, "VASP": 202}}}}, "changes": {"from": "ZnO, stress-free", "the wurtzite phase's static permittivity along c": {"r²SCAN+rVV10": 0.43, "r²SCAN": 0.43, "PBEsol": 0.33, "LDA": 0.35, "HSE06": 0.51, "methods_agree_on_the_sign": "yes"}, "the wurtzite phase's e33, in C/m²": {"r²SCAN+rVV10": -0.03, "r²SCAN": -0.03, "PBEsol": -0.05, "LDA": -0.05, "HSE06": -0.02, "methods_agree_on_the_sign": "yes"}, "the wurtzite phase's d33 with its plane clamped, in pm/V": {"r²SCAN+rVV10": 0.4, "r²SCAN": 0.32, "PBEsol": 0.26, "LDA": 0.27, "HSE06": 0.29, "methods_agree_on_the_sign": "yes"}, "the wurtzite phase's thickness coupling kt², in %": {"r²SCAN+rVV10": 0.0, "r²SCAN": -0.1, "PBEsol": -0.1, "LDA": -0.2, "HSE06": -0.1, "methods_agree_on_the_sign": "too close to tell"}, "the wurtzite phase's C33, in GPa": {"r²SCAN+rVV10": -18, "r²SCAN": -17, "PBEsol": -17, "LDA": -20, "HSE06": -16, "methods_agree_on_the_sign": "yes"}}, "r²SCAN+rVV10_structure_of_the_wurtzite_phase": {"cell_A": [[9.687, 0.0, 0.0], [0.0, 11.185, 0.0], [0.0, 0.0, 10.39]], "fractional_positions": {"Zn": "0.9984 0.0005 0.9992; 0.1663 0.2499 0.0018; 0.9985 0.1673 0.2496; 0.1667 0.4186 0.2501; 0.9847 0.0043 0.5020; 0.1638 0.2526 0.5022; 0.9987 0.1677 0.7507; 0.1672 0.4160 0.7520; 0.0001 0.5002 0.0007; 0.1664 0.7499 0.0028; 0.9969 0.6674 0.2511; 0.1627 0.9174 0.2480; 0.0008 0.4986 0.5006; 0.1644 0.7475 0.5004; 0.0005 0.6660 0.7502; 0.1618 0.9147 0.7540; 0.3340 0.9992 0.0044; 0.5026 0.2503 0.9995; 0.3349 0.1688 0.2447; 0.5008 0.4162 0.2508; 0.5093 0.2513 0.5008; 0.3353 0.1698 0.7545; 0.5006 0.4174 0.7503; 0.3338 0.5000 0.0013; 0.5005 0.7493 0.0019; 0.3340 0.6672 0.2515; 0.5060 0.9181 0.2474; 0.3332 0.5016 0.5019; 0.5028 0.7472 0.5012; 0.3328 0.6662 0.7525; 0.5078 0.9136 0.7513; 0.6683 0.0009 0.9902; 0.8328 0.2507 0.9984; 0.6685 0.1636 0.2522; 0.8334 0.4152 0.2506; 0.8297 0.2470 0.4981; 0.6683 0.1649 0.7435; 0.8336 0.4173 0.7492; 0.6672 0.4998 0.0003; 0.8336 0.7502 0.9976; 0.6685 0.6662 0.2493; 0.8302 0.9175 0.2503; 0.6676 0.4980 0.4985; 0.8325 0.7509 0.5002; 0.6673 0.6662 0.7496; 0.8306 0.9174 0.7436", "Ti": "0.3351 0.9996 0.4996", "O": "0.0008 0.0015 0.1885; 0.1675 0.2507 0.1922; 0.0029 0.1680 0.4397; 0.1692 0.4155 0.4403; 0.0027 0.0013 0.6901; 0.1689 0.2484 0.6906; 0.0012 0.1674 0.9399; 0.1674 0.4160 0.9415; 0.0001 0.5004 0.1904; 0.1663 0.7512 0.1934; 0.0024 0.6641 0.4405; 0.1761 0.9238 0.4460; 0.0022 0.4994 0.6906; 0.1677 0.7514 0.6895; 0.0020 0.6665 0.9399; 0.1682 0.9171 0.9410; 0.3328 0.0001 0.1951; 0.4999 0.2502 0.1890; 0.3337 0.1575 0.4429; 0.4971 0.4178 0.4406; 0.3333 0.9990 0.6788; 0.4979 0.2508 0.6896; 0.3335 0.1651 0.9415; 0.4998 0.4172 0.9400; 0.3340 0.5009 0.1910; 0.5005 0.7506 0.1921; 0.3324 0.6679 0.4413; 0.4728 0.9126 0.4374; 0.3327 0.5003 0.6916; 0.4985 0.7488 0.6899; 0.3327 0.6669 0.9420; 0.4965 0.9154 0.9413; 0.6667 0.0000 0.1822; 0.8344 0.2502 0.1874; 0.6663 0.1766 0.4339; 0.8355 0.4174 0.4400; 0.6655 0.0001 0.7058; 0.8353 0.2518 0.6888; 0.6671 0.1695 0.9375; 0.8340 0.4180 0.9390; 0.6669 0.4994 0.1901; 0.8328 0.7490 0.1864; 0.6660 0.6656 0.4395; 0.8524 0.9051 0.4305; 0.6665 0.4999 0.6888; 0.8345 0.7479 0.6904; 0.6658 0.6663 0.9394; 0.8363 0.9155 0.9375"}}, "run_times": ["one phase's search with PET-MAD, and its r²SCAN+rVV10 relaxations in our DFT code, 2 runs (95 atoms): 316 to 637 s each on 8 vCPUs (AMD EPYC, Intel Xeon).", "r²SCAN+rVV10 relaxations and responses to fields and strains, for 1 phase, in our DFT code (95 atoms): 4,659 s on 16 vCPUs (AMD EPYC).", "the phases relaxed again in r²SCAN, in our DFT code, with steps from PET-MAD (95 atoms): 100 s on 8 vCPUs (Intel Xeon).", "r²SCAN relaxations and responses to fields and strains, for 1 phase, in our DFT code (95 atoms): 4,384 s on 16 vCPUs (Intel Xeon).", "the phases relaxed again in PBEsol, in our DFT code, with steps from PET-MAD (95 atoms): 113 s on 8 vCPUs (Intel Xeon).", "PBEsol relaxations and responses to fields and strains, for 1 phase, in our DFT code (95 atoms): 3,946 s on 16 vCPUs (Intel Xeon).", "the phases relaxed again in LDA, in our DFT code, with steps from PET-MAD (95 atoms): 47 s on 8 vCPUs (AMD EPYC).", "LDA relaxations and responses to fields and strains, for 1 phase, in our DFT code (95 atoms): 4,434 s on 16 vCPUs (Intel Xeon).", "HSE06 relaxations and responses to fields and strains, for 1 phase, in our DFT code (95 atoms): 13,596 s on 16 vCPUs (Intel Xeon)."]}